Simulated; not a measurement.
{"formula": "Mg12InGa3", "space_group": "P4/mmm", "property": "optical response and colour of a metal", "method": {"name": "r²SCAN", "program": "dft", "known_error": "In our tests on 21 metals, its reflectance near 633 nm missed the measured one by 4 percentage points in the median, but by 19 to 28 in copper, TiN and AuAl₂, and in an earlier test by 38 in VN."}, "notes": ["The spectrum is that of independent particles, without local fields or spin–orbit coupling. The free electrons' damping isn't calculated, but taken as 0.1 eV. The transitions between bands are smeared by 0.1 eV, and their lifetimes, which would smooth peaks and dips, are left out.", "A reflectance is a flat surface's at normal incidence, and the colour is that of its mirror reflection in daylight. They and ε are means over polarisations. The film is free-standing and has that mean ε, and the sunlight is AM1.5G. The sphere is far smaller than the wavelength, and a value for a range is a mean over photon energy. The dip is the lowest clear local minimum from 390 to 750 nm, and its place is only rough.", "The lowest plasmon is taken as the first energy at which ε₁ rises through zero with an ε₂ under 2, or under 5 if that zero is sharp. The strongest peak of energy loss can lie far higher. Over 8 eV ε₁ often grazes zero, so the plasmon can be many eV wide, and another zero could have counted. Its energy hasn't been tested against measurement."], "structure": {"cell": {"a": 4.355, "c": 17.389}, "sites": [["Mg", "1a", 0, 0, 0], ["Mg", "1b", 0, 0, 0.5], ["Mg", "2g", 0, 0, 0.2544], ["Mg", "4i", 0, 0.5, 0.1317], ["Mg", "4i", 0, 0.5, 0.3772], ["In", "1c", 0.5, 0.5, 0], ["Ga", "1d", 0.5, 0.5, 0.5], ["Ga", "2h", 0.5, 0.5, 0.2538]], "relaxed_in": "r²SCAN", "starting_structure": "a calculated one from the Alexandria database"}, "values": {"unscreened_plasma_energy_of_free_electrons_eV": 7.45, "least_unscreened_plasma_energy_over_polarisations_eV": 7.32, "polarisation_of_plasmon_and_onset": "none, as they are those of the mean ε", "lowest_plasmon_eV": 11.99, "interband_onset_eV": null, "reflectance_percent": {"450 nm": 80, "550 nm": 80, "633 nm": 83, "650 nm": 83}, "permittivity_at_633_nm": {"ε1": -29, "ε2": 19}, "dip_in_reflectance": {"wavelength_nm": 510, "reflectance_percent": 78}, "interband_ε2": {"0.5 eV": 56, "0.75 eV": 31, "1 eV": 38, "1.25 eV": 49, "1.5 eV": 39, "2 eV": 17, "3 eV": 7.6, "5 eV": 1.2}, "plasmonic_quality_−ε1/ε2_at_633_nm": 1.6, "colour_CIELAB": {"L*": 92, "a*": 2, "b*": 0, "C*": 2}, "sunlight_absorbed_by_an_opaque_piece_percent": 18, "daylight_through_a_10_nm_film_percent": 18, "width_of_hyperbolic_range_eV": 0.0, "absorption_of_a_small_sphere_in_water_um2_per_um3": {"400 to 700 nm": 7.7, "700 to 1350 nm": 2.1}, "mean_interband_ε2_from_800_to_2500_nm": 40}, "ground_state": {"method": "r²SCAN", "program": "dft", "energy_above_hull_meV_per_atom": 35, "magnetic_order": "none"}, "notes_on_the_results": {"notes": ["The free electrons' plasma energy is 7.45 eV (7.5 across c and 7.3 along c). With the transitions between bands, the lowest plasmon lies at 11.99 eV, where the mean ε₁ rises through zero and ε₂, with the free electrons' part, is 0.08.", "Up to 8 eV, the mean ε₂ of the transitions between bands has a local peak of 50 at 1.2 eV. It is already over 1 at 0.3 eV, the lowest energy that is looked at, so no onset is given. A clear window, in which it stays under 1 just above the plasmon, is looked for only where the plasmon lies under 5 eV.", "The absorption of a small sphere of it in water has no strong, clear peak between 0.5 and 5 eV, but rises to 123 μm² per μm³ by 5 eV. The sphere's plasmon needs ε₁ near −3.5 and a small ε₂."]}, "run_times": {"this_property": ["r²SCAN single point with independent-particle optics (16 atoms, 196 k-points, 98-point k-mesh for the optics, 184 bands, k·p interpolation between the k-points): 4.7 min on 4 vCPUs (Intel Xeon)."]}}